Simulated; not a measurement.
{"formula": "SrFeAl4", "space_group": "Pmma", "property": "magnetic ordering temperature, exchange couplings and magnons", "method": {"name": "r²SCAN linear response, with a classical Monte Carlo", "program": "The DFT code and UppASD 6.0.2"}, "notes": ["The spins are turned slightly, with all the electrons free to relax, and the energy is mapped on E = −Σ J e·e over pairs of unit vectors, so a positive J favours parallel spins.", "The Curie–Weiss temperature is much rougher than an ordering temperature, and can have the wrong sign where couplings compete.", "A coupling's neighbours are the number of such pairs that an atom of its first site has, on average.", "The remaining notes are on the crystal's structure and ground state.", "r²SCAN puts the magnetic metals Cr, Fe and Co too low in energy beside many of their compounds, so one that has been made can seem unstable, most of all where that element is among its competing phases.", "r²SCAN can give a metal moments that are too large, or that the real one lacks, and can choose the wrong order."], "caution": "Some of these results are doubtful; see the notes after them.", "structure": {"cell": {"a": 7.909, "b": 3.949, "c": 7.438}, "sites": [["Sr", "2e", 0.25, 0, 0.397], ["Fe", "2e", 0.25, 0, 0.8294], ["Al", "2a", 0, 0, 0], ["Al", "2f", 0.25, 0.5, 0.0513], ["Al", "4j", 0.0712, 0.5, 0.7312]], "relaxed_in": "r²SCAN", "starting_structure": "a calculated one from the Alexandria database"}, "values": {"neel_temperature_K": 244, "mean_field_temperature_K": 298, "curie_weiss_temperature_K": 166, "model_keeps_the_order": true, "magnon_bandwidth_meV": 151, "fastest_magnon_speed_km_per_s": 37, "slowest_magnon_speed_km_per_s": 21, "mean_spins_with_what_they_induce_μB": {"Fe": 1.47}, "chief_couplings": [{"pair": "Fe–Fe", "distance_Å": 3.95, "neighbours": 2, "spins": "parallel", "J_meV": 6.27}, {"pair": "Fe–Fe", "distance_Å": 4.7, "neighbours": 2, "spins": "opposed", "J_meV": 4.42}, {"pair": "Fe–Fe", "distance_Å": 6.14, "neighbours": 4, "spins": "opposed", "J_meV": -6.99}, {"pair": "Fe–Fe", "distance_Å": 6.3, "neighbours": 2, "spins": "parallel", "J_meV": 3.67}, {"pair": "Fe–Fe", "distance_Å": 7.43, "neighbours": 2, "spins": "opposed", "J_meV": 2.54}, {"pair": "Fe–Fe", "distance_Å": 7.43, "neighbours": 4, "spins": "parallel", "J_meV": 0.13}, {"pair": "Fe–Fe", "distance_Å": 7.9, "neighbours": 4, "spins": "parallel", "J_meV": 7.62}]}, "ground_state": {"method": "r²SCAN", "program": "dft", "energy_above_hull_meV_per_atom": 50, "magnetic_order": "antiferromagnetic"}, "notes_on_the_results": {"notes": ["In this calculation it is a metal.", "All of one atom's couplings add up to: Fe +77.0 meV. In such a sum each counts as positive where it favours this order. The model fades them out between 12 and 24 Å, and each sum is of the faded ones, though the chief couplings are given whole. In the model, parallel spins lie 17 meV per spin above this order, with the structure held.", "In the model this order is stable against every small turn, so no spiral, canting or other order lies lower.", "The magnons are from linear spin-wave theory without anisotropy. The higher magnons would be broadened by the electrons' spin flips.", "The response is on a k-mesh of 200 points, with a smearing of 0.1 eV.", "A metal's distant couplings converge slowly. In our test on 142 metals of up to 16 atoms, by the force theorem, a k-mesh 1.5 times as fine, with the couplings faded out by 36 Å, changed the mean-field temperature by a median 1%. It changed those stiffnesses and magnon speeds that we would give as values by a median 3%, and one in ten by over 14%, and it reversed the order's stability against small turns in 9 of the metals."]}, "run_times": {"this_property": ["r²SCAN single point (24 atoms, 36 k-points, spin-polarised, light settings): 40 s on 4 vCPUs (Intel Xeon).", "r²SCAN single point with exchange couplings (24 atoms, 200 k-points, spin-polarised): 9.0 min on 16 vCPUs (Intel Xeon).", "UppASD, classical Heisenberg Monte Carlo temperature scan with the model's ground state and spin waves (4 spins and 1,008 couplings per cell, supercells of some thousands of spins): 6.9 min on 2 vCPUs (AMD EPYC).", "Together these used 2.7 vCPU-hours."]}}